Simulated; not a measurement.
{"series": "The ions of FeH2(CO)ₙ, in the gas", "what_changes": "the number of CO ligands, n", "about": "These values are gathered from the members' own records, and the series may have further members that aren't given here. A pair of members is compared in the methods that have both. The methods disagree on it if two put it in opposite orders, each by more than any stated margin, and it's otherwise too close to tell if one is within that margin. Signs are counted likewise. A percentage is null where the mean size is within the margin. Agreement between methods doesn't show that they're right.", "quantities": [{"quantity": "the vertical ionisation energy, in eV", "methods_and_checks": ["Single points in PySCF, in a triple-zeta basis with diffuse functions (quadruple zeta for CCSD(T)), on ωB97X-D3(BJ) structures, with a shared spin–orbit shift and, unless the value is vertical, zero-point energy. A member may never have been made. The check that follows covers only the members that are marked as within it. On 24 measured vertical ionisation energies of transition metals' compounds (d⁰ and d¹⁰ halides and oxides, metallocenes and two carbonyls), ωB97M-V is off by a mean of 0.22 eV (2.3%), which passes the limit of 5% that was set beforehand, as do its trends."], "members": [{"member": "FeH2", "ωB97M-V": 10.05, "PBE0-D3(BJ)": 9.83, "r²SCAN-D4": 9.69, "B2GP-PLYP-D3(BJ)": 9.92, "CCSD(T)": 10.03}, {"member": "FeH2(CO)", "note": "The methods disagree on the spin of FeH2(CO): the triplet is lower in r²SCAN-D4 and B2GP-PLYP-D3(BJ), by up to 0.25 eV. The relaxed FeH2(CO) is taken as the quintet in every method.", "ωB97M-V": 9.02, "PBE0-D3(BJ)": 8.85, "r²SCAN-D4": 8.87, "B2GP-PLYP-D3(BJ)": 8.88, "CCSD(T)": 8.81}, {"member": "FeH2(CO)2", "ωB97M-V": 8.97, "PBE0-D3(BJ)": 9.0, "r²SCAN-D4": 9.23, "B2GP-PLYP-D3(BJ)": 9.16, "CCSD(T)": 9.02}, {"member": "FeH2(CO)4", "ωB97M-V": 9.19, "PBE0-D3(BJ)": 9.28, "r²SCAN-D4": 9.57, "B2GP-PLYP-D3(BJ)": 9.94}], "agreement": {"margin": 0.05, "all methods": {"on_each_member's_sign": {"agree": 4, "disagree": 0}, "on_each_pair's_order": {"agree": 4, "disagree": 0, "too_close_to_tell": 2}}, "PBE0-D3(BJ) against ωB97M-V": {"on_each_member's_sign": {"agree": 4, "disagree": 0}, "on_each_pair's_order": {"agree": 5, "disagree": 0, "too_close_to_tell": 1}, "mean_difference": -0.0675, "mean_absolute_difference_as_percent_of_the_mean_size": 1.4, "mean_absolute_difference_in_changes_between_members_as_percent_of_their_mean_size": 33.1}, "r²SCAN-D4 against ωB97M-V": {"on_each_member's_sign": {"agree": 4, "disagree": 0}, "on_each_pair's_order": {"agree": 5, "disagree": 0, "too_close_to_tell": 1}, "mean_difference": 0.0325, "mean_absolute_difference_as_percent_of_the_mean_size": 3.1, "mean_absolute_difference_in_changes_between_members_as_percent_of_their_mean_size": 77.1}, "B2GP-PLYP-D3(BJ) against ωB97M-V": {"on_each_member's_sign": {"agree": 4, "disagree": 0}, "on_each_pair's_order": {"agree": 4, "disagree": 0, "too_close_to_tell": 2}, "mean_difference": 0.167, "mean_absolute_difference_as_percent_of_the_mean_size": 3.3, "mean_absolute_difference_in_changes_between_members_as_percent_of_their_mean_size": 87.7}, "CCSD(T) against ωB97M-V": {"on_each_member's_sign": {"agree": 3, "disagree": 0}, "on_each_pair's_order": {"agree": 2, "disagree": 0, "too_close_to_tell": 1}, "mean_difference": -0.06, "mean_absolute_difference_as_percent_of_the_mean_size": 1.0, "mean_absolute_difference_in_changes_between_members_as_percent_of_their_mean_size": 24.1}}}, {"quantity": "the adiabatic ionisation energy, in eV", "methods_and_checks": ["Single points in PySCF, in a triple-zeta basis with diffuse functions (quadruple zeta for CCSD(T)), on ωB97X-D3(BJ) structures, with a shared spin–orbit shift and, unless the value is vertical, zero-point energy. A member may never have been made. Each ion has the lowest form that any start reached. Other isomers weren't searched for, and may lie lower. The check that follows covers only the members that are marked as within it. On 23 measured adiabatic ionisation energies of transition metals' compounds (small oxides, carbonyls, Cp compounds and three monofluorides), ωB97M-V is off by a mean of 0.22 eV (2.9%), which passes the limit of 5% that was set beforehand, as do its trends."], "members": [{"member": "FeH2", "note": "FeH2⁺ has 1 new H–H contact at a bonding distance (0.79 Å). So this value isn't comparable with an intact ion's.", "ωB97M-V": 7.61, "PBE0-D3(BJ)": 7.76, "r²SCAN-D4": 7.8, "B2GP-PLYP-D3(BJ)": 7.54, "CCSD(T)": 7.95}, {"member": "FeH2(CO)", "note": "FeH2(CO)⁺ has 1 new H–H contact at a bonding distance (0.78 Å). So this value isn't comparable with an intact ion's. The methods disagree on the spin of FeH2(CO): the triplet is lower in r²SCAN-D4 and B2GP-PLYP-D3(BJ), by up to 0.25 eV. The relaxed FeH2(CO) is taken as the quintet in every method.", "ωB97M-V": 6.46, "PBE0-D3(BJ)": 6.43, "r²SCAN-D4": 6.55, "B2GP-PLYP-D3(BJ)": 6.14, "CCSD(T)": 6.61}, {"member": "FeH2(CO)2", "note": "FeH2(CO)2⁺ has 2 stretched or broken Fe–H bonds (3.48, 3.97 Å), 1 stretched or broken Fe–C bond (3.08 Å), 1 new Fe–O contact at a bonding distance (1.97 Å) and 2 new C–H contacts at a bonding distance (1.10 Å). So this value isn't comparable with an intact ion's.", "ωB97M-V": 6.57, "PBE0-D3(BJ)": 6.57, "r²SCAN-D4": 7.15, "B2GP-PLYP-D3(BJ)": 6.56, "CCSD(T)": 6.87}, {"member": "FeH2(CO)4", "note": "FeH2(CO)4⁺ has 2 stretched or broken Fe–H bonds (3.43, 4.04 Å), 1 stretched or broken Fe–C bond (3.11 Å), 1 new Fe–O contact at a bonding distance (2.06 Å) and 2 new C–H contacts at a bonding distance (1.10 Å). So this value isn't comparable with an intact ion's. The methods disagree on the spin of FeH2(CO)4⁺: the doublet is lower in r²SCAN-D4 and B2GP-PLYP-D3(BJ), by up to 0.39 eV. The relaxed FeH2(CO)4⁺ is taken as the quartet in every method.", "ωB97M-V": 7.53, "PBE0-D3(BJ)": 7.71, "r²SCAN-D4": 8.77, "B2GP-PLYP-D3(BJ)": 8.98}], "agreement": {"margin": 0.05, "all methods": {"on_each_member's_sign": {"agree": 4, "disagree": 0}, "on_each_pair's_order": {"agree": 5, "disagree": 1}}, "PBE0-D3(BJ) against ωB97M-V": {"on_each_member's_sign": {"agree": 4, "disagree": 0}, "on_each_pair's_order": {"agree": 5, "disagree": 0, "too_close_to_tell": 1}, "mean_difference": 0.075, "mean_absolute_difference_as_percent_of_the_mean_size": 1.3, "mean_absolute_difference_in_changes_between_members_as_percent_of_their_mean_size": 17.7}, "r²SCAN-D4 against ωB97M-V": {"on_each_member's_sign": {"agree": 4, "disagree": 0}, "on_each_pair's_order": {"agree": 5, "disagree": 1}, "mean_difference": 0.525, "mean_absolute_difference_as_percent_of_the_mean_size": 7.5, "mean_absolute_difference_in_changes_between_members_as_percent_of_their_mean_size": 87.1}, "B2GP-PLYP-D3(BJ) against ωB97M-V": {"on_each_member's_sign": {"agree": 4, "disagree": 0}, "on_each_pair's_order": {"agree": 5, "disagree": 1}, "mean_difference": 0.262, "mean_absolute_difference_as_percent_of_the_mean_size": 6.6, "mean_absolute_difference_in_changes_between_members_as_percent_of_their_mean_size": 121.8}, "CCSD(T) against ωB97M-V": {"on_each_member's_sign": {"agree": 3, "disagree": 0}, "on_each_pair's_order": {"agree": 3, "disagree": 0}, "mean_difference": 0.263, "mean_absolute_difference_as_percent_of_the_mean_size": 3.8, "mean_absolute_difference_in_changes_between_members_as_percent_of_their_mean_size": 16.5}}}, {"quantity": "the adiabatic electron affinity, in eV", "methods_and_checks": ["Single points in PySCF, in a triple-zeta basis with diffuse functions (quadruple zeta for CCSD(T)), on ωB97X-D3(BJ) structures, with a shared spin–orbit shift and, unless the value is vertical, zero-point energy. A member may never have been made. Each ion has the lowest form that any start reached. Other isomers weren't searched for, and may lie lower. The check that follows covers only the members that are marked as within it. On 36 measured adiabatic electron affinities of transition metals' compounds (mostly oxides and carbonyls, with only two halides), ωB97M-V is off by a mean of 0.20 eV (9.8%), which passes the limit of 12% that was set beforehand, as do its trends."], "members": [{"member": "FeH2", "note": "It's within the check. In the reference determinant of B2GP-PLYP-D3(BJ), FeH2⁻ is a mixture of spins (⟨S²⟩ is 4.29, against 3.75 for a pure quartet), which makes B2GP-PLYP-D3(BJ) less sure.", "ωB97M-V": 1.08, "PBE0-D3(BJ)": 0.95, "r²SCAN-D4": 1.26, "B2GP-PLYP-D3(BJ)": 0.63, "CCSD(T)": 0.87}, {"member": "FeH2(CO)", "note": "The methods disagree on the spin of FeH2(CO): the triplet is lower in r²SCAN-D4 and B2GP-PLYP-D3(BJ), by up to 0.25 eV. The relaxed FeH2(CO) is taken as the quintet in every method. In the reference determinant of CCSD(T), FeH2(CO)⁻ is a mixture of spins (⟨S²⟩ is 4.19, against 3.75 for a pure quartet), which makes CCSD(T) and B2GP-PLYP-D3(BJ) less sure.", "ωB97M-V": 1.63, "PBE0-D3(BJ)": 1.81, "r²SCAN-D4": 2.11, "B2GP-PLYP-D3(BJ)": 1.37, "CCSD(T)": 1.79}, {"member": "FeH2(CO)2", "note": "ωB97M-V is 0.36 eV from CCSD(T) for this value, so the main value is unsure. In ωB97M-V, FeH2(CO)2⁻ is a mixture of spins (⟨S²⟩ is 0.94, against 0.75 for a pure doublet), and no energy is corrected for that.", "ωB97M-V": 1.43, "PBE0-D3(BJ)": 1.6, "r²SCAN-D4": 2.14, "B2GP-PLYP-D3(BJ)": 1.58, "CCSD(T)": 1.8}, {"member": "FeH2(CO)4", "note": "FeH2(CO)4⁻ has 1 stretched or broken Fe–H bond (2.56 Å) and 1 new C–H contact at a bonding distance (1.14 Å). So this value isn't comparable with an intact ion's. ωB97M-V lies 0.35 eV outside the other functionals' range for this value, so the main value is unsure. In smaller compounds of transition metals where it did so, CCSD(T) usually lay towards the others. In the reference determinant of B2GP-PLYP-D3(BJ), FeH2(CO)4⁻ is a mixture of spins (⟨S²⟩ is 0.95, against 0.75 for a pure doublet), which makes B2GP-PLYP-D3(BJ) less sure.", "ωB97M-V": 0.36, "PBE0-D3(BJ)": 0.74, "r²SCAN-D4": 0.8, "B2GP-PLYP-D3(BJ)": 0.71}], "agreement": {"margin": 0.05, "all methods": {"on_each_member's_sign": {"agree": 4, "disagree": 0}, "on_each_pair's_order": {"agree": 4, "disagree": 2}}, "PBE0-D3(BJ) against ωB97M-V": {"on_each_member's_sign": {"agree": 4, "disagree": 0}, "on_each_pair's_order": {"agree": 6, "disagree": 0}, "mean_difference": 0.15, "mean_absolute_difference_as_percent_of_the_mean_size": 19.1, "mean_absolute_difference_in_changes_between_members_as_percent_of_their_mean_size": 37.0}, "r²SCAN-D4 against ωB97M-V": {"on_each_member's_sign": {"agree": 4, "disagree": 0}, "on_each_pair's_order": {"agree": 5, "disagree": 0, "too_close_to_tell": 1}, "mean_difference": 0.453, "mean_absolute_difference_as_percent_of_the_mean_size": 40.2, "mean_absolute_difference_in_changes_between_members_as_percent_of_their_mean_size": 39.2}, "B2GP-PLYP-D3(BJ) against ωB97M-V": {"on_each_member's_sign": {"agree": 4, "disagree": 0}, "on_each_pair's_order": {"agree": 4, "disagree": 2}, "mean_difference": -0.0525, "mean_absolute_difference_as_percent_of_the_mean_size": 26.9, "mean_absolute_difference_in_changes_between_members_as_percent_of_their_mean_size": 67.5}, "CCSD(T) against ωB97M-V": {"on_each_member's_sign": {"agree": 3, "disagree": 0}, "on_each_pair's_order": {"agree": 2, "disagree": 0, "too_close_to_tell": 1}, "mean_difference": 0.107, "mean_absolute_difference_as_percent_of_the_mean_size": 17.9, "mean_absolute_difference_in_changes_between_members_as_percent_of_their_mean_size": 105.5}}}, {"quantity": "the peak of the total cross section for ionisation by electrons, in Å²", "methods_and_checks": ["The binary-encounter-Bethe (BEB) model, on PySCF's Hartree–Fock orbitals with its threshold moved to DFT's ionisation energy, or on G₀W₀'s levels from ωB97X-D3(BJ). Both have core potentials beyond Ne. On 1 measured peak cross section of a transition metal's compound, BEB on Hartree–Fock's levels is off by 0.30 Å² (2.0%), but that is too few to judge."], "members": [{"member": "FeH2", "BEB on Hartree–Fock's levels": 4.54, "BEB on G₀W₀'s levels": 4.87}, {"member": "FeH2(CO)", "note": "The methods disagree on the spin of FeH2(CO): the triplet is lower in r²SCAN-D4 and B2GP-PLYP-D3(BJ), by up to 0.25 eV. The relaxed FeH2(CO) is taken as the quintet in every method.", "BEB on Hartree–Fock's levels": 6.78, "BEB on G₀W₀'s levels": 7.6}, {"member": "FeH2(CO)2", "BEB on Hartree–Fock's levels": 9.04, "BEB on G₀W₀'s levels": 10.8}, {"member": "FeH2(CO)4", "BEB on Hartree–Fock's levels": 14.1, "BEB on G₀W₀'s levels": 16.2}], "agreement": {"BEB on G₀W₀'s levels against BEB on Hartree–Fock's levels": {"on_each_member's_sign": {"agree": 4, "disagree": 0}, "on_each_pair's_order": {"agree": 6, "disagree": 0}, "mean_difference": 1.25, "mean_absolute_difference_as_percent_of_the_mean_size": 14.5, "mean_absolute_difference_in_changes_between_members_as_percent_of_their_mean_size": 20.2}}}, {"quantity": "the mean static electronic polarisability, in Å³", "methods_and_checks": ["ωB97M-V without its VV10 term, in PySCF, with all electrons in x2c-TZVPPall and diffuse functions. The polarisability is the electronic part alone, from the dipole in small static fields. The check that follows covers only the members that are marked as within it. On 16 measured polarisabilities (of hydrides, halides, three metallocenes and OsO4), ωB97M-V is off by a mean of 0.31 Å³ (3.6%), which passes the limit of 6% that was set beforehand, as do its trends."], "members": [{"member": "FeH2", "ωB97M-V": 5.07}, {"member": "FeH2(CO)", "note": "The methods disagree on the spin of FeH2(CO): the triplet is lower in r²SCAN-D4 and B2GP-PLYP-D3(BJ), by up to 0.25 eV. The relaxed FeH2(CO) is taken as the quintet in every method.", "ωB97M-V": 7.64}, {"member": "FeH2(CO)2", "ωB97M-V": 9.56}, {"member": "FeH2(CO)4", "ωB97M-V": 12.9}]}]}